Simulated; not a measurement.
{"formula": "ZrCoBi", "space_group": "F-43m", "property": "point defect", "of": {"defect": "Sn on Bi's site"}, "method": {"name": "r²SCAN supercell at one k-point, searched from several starting structures in PBEsol, corrected for its size, and set against HSE06's band edges", "program": "VASP 6.6.1, with our DFT code for the band edges and the permittivity, and pydefect 0.10.1 for the correction", "known_error": "Twenty-four acceptors' levels were 0.26 eV from measured ones on average, and mostly too deep; formation energies were 0.5 eV off for Schottky and Frenkel pairs, nearly all in halides, and a like calculation of neutral oxygen vacancies was 0.8 eV off."}, "notes": ["Charges from +1 to −1 were calculated, in a supercell of 48 atoms whose images lie 10.7 Å apart. There, at one mean-value k-point, away from Γ, VASP relaxed six defect structures with PBEsol, and then, with r²SCAN, the best at each charge that the defect held. A relaxation stops, often at its first step in the second functional, once it is predicted to gain under 4 meV more in the first or 8 meV in the second, and that gain is counted. One that runs out of steps may have up to 50 meV left. The size correction (after Kumagai and Oba) uses a static permittivity of 28.", "This method can miss carriers that trap themselves on low-spin Co in its oxides, so it may miss one on Co here, and a shallow level may in truth be deep.", "Only the nearest neighbours are listed, so longer bonds may be left out. HSE06 may make the gap of a non-magnetic compound of Co far too wide, as it does pyrite's by over 1 eV, so levels may lie nearer one edge or both than is given. The edges' error also passes into the formation energies of charged states, and of those with a shallow or localised carrier."], "caution": "The crystal's structure or ground state is in some doubt; see the notes after the results.", "values": {"host_band_gap_eV": 1.31, "stable_charges": [0, -1], "transition_levels": [{"charges": "0/-1", "above_valence_band_eV": 0.02, "below_conduction_band_eV": 1.3, "kind": "shallow acceptor"}], "formation_energy_with_fermi_level_at_valence_band_top_eV": {"0": 0.45, "-1": 0.46}, "formation_energy_with_fermi_level_in_mid_gap_eV": -0.19, "growth_for_these_energies": {"favours_the_defect": "most", "chemical_potentials_from_elements_at_0_K_eV": {"Sn": -0.13, "Bi": 0.0}, "in_equilibrium_with": ["elemental Bi", "solid Zr₅Sn₄ from the Materials Project", "solid Co₂ZrSn from the Materials Project"]}}, "structure": {"cell": {"a": 6.184}, "sites": [["Zr", "4a", 0, 0, 0], ["Co", "4c", 0.25, 0.25, 0.25], ["Bi", "4b", 0.5, 0.5, 0.5]], "relaxed_in": "r²SCAN", "starting_structure": "a calculated one from the Materials Project"}, "ground_state": {"method": "r²SCAN", "program": "our DFT code", "energy_above_hull_meV_per_atom": 0, "magnetic_order": "none"}, "notes_on_the_results": {"notes": ["Aligned by the mean electrostatic potential, HSE06's valence-band top lies 0.26 eV below r²SCAN's, and its conduction-band bottom 0.08 eV below r²SCAN's, whose gap is 1.13 eV with the supercell's settings. These values leave out spin–orbit coupling, which narrows the ground state's gap by 0.03 eV. Unless it is said below, a deep level stays put while those edges move, so its depth changes by that edge's shift.", "The level (0/−1) is shallow: no deeper state of its hole was found by a search that began in PBEsol, and a hydrogen-like model with a calculated band mass of 0.95 free-electron masses binds it by roughly 0.016 eV.", "At a charge of −1, it has 4 Co at 2.66 Å and 6 Zr at 3.05 Å, where Bi had 4 Co at 2.68 Å and 6 Zr at 3.09 Å.", "With the Fermi level less than 0.85 eV below the conduction-band bottom its energy is below zero, so it would form until it had pushed the Fermi level back.", "The remaining notes are on the crystal's structure and ground state.", "Spin–orbit coupling narrows the gap in r²SCAN little, if at all. In our tests on such compounds of Pb, Bi or Po, that gap was typically 20 to 30% narrower than HSE06's, which may itself be too wide."]}, "run_times": {"this_property": ["Our DFT code, r²SCAN single point (3 atoms, 6×6×6 k-mesh): 4 s on 4 vCPUs (AMD EPYC).", "Our DFT code, HSE06 single point with band energies (3 atoms, 6×6×6 k-mesh, bands at 2 k-points): 18 s on 16 vCPUs (AMD EPYC).", "Our DFT code, r²SCAN single point with band energies (3 atoms, 7×7×7 k-mesh, bands at 4 k-points): 5 s on 4 vCPUs (AMD EPYC).", "Our DFT code, r²SCAN DFPT Γ-point phonons, permittivity and Born charges with their ground state (3 atoms, 6×6×6 k-mesh, further k-points of its own for the field's response): 10 s on 4 vCPUs (AMD EPYC).", "pydefect, finite-size charge corrections, 5 runs: 2 to 3 s each on 4 vCPUs, summing to 11 s.", "Its runs, timed or not, include those on the perfect crystal, and any on an element, but not those behind its hull of competing phases."]}}